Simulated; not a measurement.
{"formula": "ZnV2O4", "space_group": "I4_1/a", "property": "orbital make-up of the electronic states", "method": {"name": "r²SCAN+U (U = 1 eV on V), with Löwdin's projections of the states", "program": "our DFT code", "known_error": "In our tests on eleven compounds of Cr to Ni, VASP's U, which acts on other orbitals than our DFT code's, gave the d states 1 to 9 points more of the valence edge, in one made the lowest empty state another band's, and moved the d states' centre up by up to 0.4 eV and the anion's p down by up to 0.6 in the five where those were compared, while another choice of orbitals often changes a share by 10 to 60% of itself."}, "notes": ["Our DFT code projects the states on free atoms' orbitals, made orthogonal by Löwdin's method, and our own script averages over energy, so counts and shares are approximate.", "A shell's centre is the mean energy of the middle 80% of its filled states, over all its element's atoms, and its marks are the means around their 10% and 90% points. Its count includes its share of the bonds, so a formally empty shell has one too.", "What a shell has below the lowest energy that is counted, as in the 2s bands of N, O and F, is left out, so its count can be short.", "In our tests against measurement (in arXiv:1505.05245 and arXiv:2007.11150), r²SCAN put the d states of Zn and Cd 1.6 to 3.2 eV too high.", "Energies are from the valence-band top, and states are counted down to −12 eV, or −17 for Zn 3d. A shell may have gaps between its marks, so its centre is a mean and needn't be a level. Weight in a distant band can pull a mark far out, and the centre too.", "The U lowers the filled states of the shell that it acts on and raises the empty ones, so these figures depend on its size.", "The shares of the highest filled and the lowest empty state are means over any states that are degenerate with them. Those within 0.3 eV can differ, since a flatter band nearby can outweigh that state.", "The rest of the states lies in shells that aren't named, such as most elements' outer s, or in no orbital, as between the atoms. Most metals' empty p shells aren't projected on, so their neighbours' counts and shares take in part of that weight.", "The remaining notes are on the crystal's structure and ground state.", "In our tests on oxides, the gap in r²SCAN with a U missed measured ones by 0.5 eV on average, and was about as often too wide as too narrow.", "r²SCAN+U can choose the wrong magnetic order, or give one to a crystal that really has none.", "With a U, an order of the d orbitals can distort a crystal far more than it really does."], "caution": "The crystal's structure or ground state is in some doubt; see the notes after the results.", "values": {"filled_shells": {"Zn 3d": {"electrons_per_atom": 9.9, "centre_eV": -5.96, "lower_mark_eV": -6.9, "upper_mark_eV": -3.6}, "V 3d": {"electrons_per_atom": 3.1, "centre_eV": -2.35, "lower_mark_eV": -6.1, "upper_mark_eV": -0.2}, "O 2p": {"electrons_per_atom": 5.1, "centre_eV": -4.54, "lower_mark_eV": -6.8, "upper_mark_eV": -2.6}}, "shares_within_0.3_eV_of_the_valence_band_top_percent": {"V 3d": 76, "O 2p": 21, "Zn 3d": 1, "the rest": 2}, "shares_within_0.3_eV_of_the_conduction_band_bottom_percent": {"V 3d": 87, "O 2p": 11, "the rest": 2}, "shares_of_the_highest_filled_state_percent": {"V 3d": 75, "O 2p": 23, "Zn 3d": 1, "the rest": 1}, "shares_of_the_lowest_empty_state_percent": {"V 3d": 88, "O 2p": 10, "the rest": 2}}, "structure": {"origin_choice": 2, "cell": {"a": 5.976, "c": 8.332}, "sites": [["Zn", "4a", 0, 0.25, 0.125], ["V", "8d", 0, 0, 0.5], ["O", "16f", 0.0077, 0.0194, 0.7397]], "relaxed_in": "r²SCAN+U (U = 1 eV on V)", "starting_structure": "a measured one from the Crystallography Open Database"}, "ground_state": {"method": "r²SCAN+U", "program": "our DFT code", "energy_above_hull_meV_per_atom": 0, "magnetic_order": "antiferromagnetic"}, "notes_on_the_results": {"notes": ["The remaining notes are on the crystal's structure and ground state.", "The crystal's relaxation began in space group Fd-3m with 14 atoms in the primitive cell, and didn't keep that symmetry.", "The electrons with a U may settle in several states, and this is the lowest that a search found in this cell."]}, "run_times": {"this_property": ["Our DFT code, r²SCAN+U single point with density of states (28 atoms, 75 k-points, 700-point k-mesh for the density of states, spin-polarised): 2.4 min on 16 vCPUs (AMD EPYC)."]}}